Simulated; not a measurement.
{"formula": "Cu2SF", "space_group": "R-3m", "property": "orbital make-up of the electronic states", "method": {"name": "r²SCAN, with Löwdin's projections of the states", "program": "our DFT code", "known_error": "In our tests on 61 crystals, our DFT code and VASP agreed within 0.05 eV on a centre and 1 point on a share nine times in ten, but another choice of orbitals often changes a share by 10 to 60% of itself, and typically moves a centre by 0.1 eV, or by 0.3 for an early metal's d and 0.7 for a metal's p."}, "notes": ["Our DFT code projects the states on free atoms' orbitals, made orthogonal by Löwdin's method, and our own script averages over energy, so counts and shares are approximate.", "A shell's centre is the mean energy of the middle 80% of its filled states, over all its element's atoms, and its marks are the means around their 10% and 90% points. Its count includes its share of the bonds, so a formally empty shell has one too.", "What a shell has below the lowest energy that is counted, as in the 2s bands of N, O and F, is left out, so its count can be short.", "Energies are from the Fermi level, and states are counted down to −12 eV. A shell may have gaps between its marks, so its centre is a mean and needn't be a level. Weight in a distant band can pull a mark far out, and the centre too.", "Densities of states are of both spins, and are converged to about 5%, except beside narrow peaks and in dips. Those at the Fermi level are averaged over about 0.1 eV, so beside a steep edge they take in its tail.", "The rest of the states lies in shells that aren't named, such as most elements' outer s, or in no orbital, as between the atoms. Most metals' empty p shells aren't projected on, so their neighbours' counts and shares take in part of that weight."], "values": {"filled_shells": {"Cu 3d": {"electrons_per_atom": 9.6, "centre_eV": -2.13, "lower_mark_eV": -4.3, "upper_mark_eV": -0.8}, "S 3p": {"electrons_per_atom": 4.9, "centre_eV": -4.4, "lower_mark_eV": -6.7, "upper_mark_eV": -0.5}, "F 2p": {"electrons_per_atom": 5.8, "centre_eV": -4.37, "lower_mark_eV": -6.3, "upper_mark_eV": -1.6}}, "states_at_the_fermi_level_per_eV_per_atom": 0.62, "mean_states_per_eV_per_atom_in_ranges_from_the_fermi_level": {"−1.5 to 0 eV": 1.19, "−0.3 to 0 eV": 0.86, "0 to 0.3 eV": 0.46, "0 to 1.5 eV": 0.17}, "shares_at_the_fermi_level_percent": {"Cu 3d": 56, "S 3p": 32, "F 2p": 7, "the rest": 4}, "states_at_the_fermi_level_per_eV_per_atom_of_its_element": {"Cu 3d": 0.7, "S 3p": 0.8, "F 2p": 0.18}}, "structure": {"cell": {"a": 3.66, "c": 16.957}, "sites": [["Cu", "6c", 0, 0, 0.3878], ["S", "3a", 0, 0, 0], ["F", "3b", 0, 0, 0.5]], "relaxed_in": "r²SCAN", "starting_structure": "a calculated one from the Alexandria database"}, "ground_state": {"method": "r²SCAN", "program": "our DFT code", "energy_above_hull_meV_per_atom": 144, "magnetic_order": "none"}, "notes_on_the_results": {"notes": ["Within 1.5 eV of the Fermi level the density of states, per eV and atom and averaged over about 0.1 eV, is highest (2.64) at −1.45 eV. It stays above half of that from −2.88 to −1.23 eV, which reaches beyond those 1.5 eV. Within 1.5 eV of the Fermi level it is lowest (0.000) at the upper end of that range.", "The remaining notes are on the crystal's structure and ground state.", "Another structure of this formula, one from Alexandria in space group Imma, lies 62 meV per atom below the crystal."]}, "run_times": {"this_property": ["Our DFT code, r²SCAN single point with density of states (4 atoms, 11×11×11 k-mesh, 21×21×21 k-mesh for the density of states): 9 s on 16 vCPUs (Intel Xeon)."]}}